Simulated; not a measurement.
{"formula": "PuTiF7", "space_group": "P2_1", "property": "magnetic ground state among collinear orders", "method": {"name": "r²SCAN+U (U = 1 eV on Pu and 1.4 eV on Ti)", "program": "dft", "known_error": "Our tests don't give its error for the magnetic order of a compound of Np or Pu, and it can choose the wrong order, or give one to a crystal that really has none."}, "notes": ["The moments are spins alone, and a site's is that within a sphere whose radius is about 0.4 of its atom's shortest bond.", "The values with spin–orbit coupling rest on a further run, with no atom moved and the spins started along c. All the others leave it out. A small change in an actinide's spin doesn't show that the coupling matters little.", "The moments on plutonium are the spins alone, without the orbital moment, which opposes the spin and is usually as large or larger. The real moments on plutonium, and their order, may be quite different, or they may vanish. With five 5f electrons plutonium's real moment is about 1 μB at most, and with six it is zero, so a larger spin here doesn't mean a larger real moment.", "With spin–orbit coupling a gap in r²SCAN+U is usually too narrow, so it needn't be nearer the real one than the gap without."], "caution": "Some of these results are doubtful; see the notes after them.", "values": {"magnetic_order": "ferromagnetic", "kind_of_order_is_decided_in_this_method": false, "net_moment_μB_per_formula_unit": 5.0, "magnetisation_T": 0.42, "site_moments_μB": {"Pu": 4.37, "Ti": 0.03}, "with_spin_orbit": {"sizes_of_spin_moments_μB": {"Pu": 4.21}, "net_spin_moment_μB_per_formula_unit": 4.85}, "without_it_on_the_same_k_points": {"sizes_of_spin_moments_μB": {"Pu": 4.37}, "net_spin_moment_μB_per_formula_unit": 5.0}, "list_of_orders": [{"order": "spins opposed in none of the Pu–Pu pairs at 4.34 Å, all at 6.09 Å and all at 6.56 Å", "energy_meV_per_magnetic_atom": -1.7}, {"order": "spins opposed in all of the Pu–Pu pairs at 4.34 Å, all at 6.09 Å and none at 6.56 Å", "energy_meV_per_magnetic_atom": -1.2}, {"order": "spins opposed in half of the Pu–Pu pairs at 4.34 Å, all at 6.09 Å and half at 6.56 Å", "energy_meV_per_magnetic_atom": -0.8}, {"order": "parallel spins", "energy_meV_per_magnetic_atom": 0}]}, "structure": {"cell": {"a": 6.086, "b": 5.576, "c": 8.257, "beta": 101.12}, "sites": [["Pu", "2a", 0.1731, 0, 0.1821], ["Ti", "2a", 0.2983, 0.0139, 0.7149], ["F", "2a", 0.0849, 0.6566, 0.0284], ["F", "2a", 0.057, 0.8083, 0.7139], ["F", "2a", 0.11, 0.2811, 0.7141], ["F", "2a", 0.2479, 1.0063, 0.4865], ["F", "2a", 0.3546, 0.0289, 0.9488], ["F", "2a", 0.4641, 0.7299, 0.2875], ["F", "2a", 0.4931, 0.2609, 0.2662]], "relaxed_in": "r²SCAN+U (U = 1 eV on Pu and 1.4 eV on Ti)", "starting_structure": "a guess, made by putting other elements into another crystal's structure, and relaxing or resizing it with learned potentials"}, "ground_state": {"method": "r²SCAN+U", "program": "dft", "energy_above_hull_meV_per_atom": 0}, "notes_on_the_results": {"notes": ["By their coarse meshes of k-points, the list's energies can be several meV off.", "The magnetic order is undecided, since the lowest states are too close to rank with confidence. One of them has opposed spins and no net moment, and the values are for another. The pairs that F bridges at over 140° are Pu–F–Pu at 4.34 Å (142°).", "This is the lowest state found from ten collinear starts. The list's distances and energies, per Pu, are from rougher runs with fewer k-points, on the structure relaxed from parallel spins. With the full k-points, and relaxed only where that promised a gain, the best other state lies 0.4 meV per Pu higher. The gap depends on the order: in r²SCAN+U and on the same k-points, another state, with opposed spins and no net moment, has a gap that is 0.07 eV wider. The list leaves out further states, from +0.5 up.", "The electrons with a U may settle in several states, and this is the lowest that a search found in this cell."]}}